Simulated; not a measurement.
{"material": "amorphous Ge₃₀Sb₁₆Te₄₈Se₆", "family": "selector and phase-change alloys", "design": {"base": "Te", "second": "Sb", "second_percent": 16, "third": "Ge", "third_percent": 30, "fourth": "Se", "fourth_percent": 6}, "nominal_atomic_percent": {"Ge": 30.0, "Sb": 16.0, "Se": 6.0, "Te": 48.0}, "method": "A learned potential (a NEP) cooled 6 melts of about 100 atoms (starting temperature 1200 K) at 0.7 to 6.3 K/ps, under 0.3 GPa, and another, PET-MAD, annealed them. r²SCAN+rVV10 then relaxed each glass's atoms and volume at 0 K. The melts were cooled under a load, which was chosen to bring six trial glasses near their measured densities. So fast a quench leaves more disorder than a real glass has, and the composition may really crystallise or unmix. The cells were relaxed in r²SCAN+rVV10 at one k-point, without spin, first by VASP and then more tightly by our DFT code, which moved a cell's atoms by up to 1.26 Å. The density, the neighbours, the spectrum and HSE06's levels are our DFT code's, of the cells as it left them. The moduli, the formation energy and any dielectric constant are VASP's, of the cells as VASP had left them. A cell counts as relaxed if no force is over 0.15 eV/Å. A learned potential proposes how the ions follow a strain or a field, and directions in which it slides are pinned. That can leave one cell's modulus a fifth too high. The moduli are Voigt's averages, an upper bound. Neighbours are counted within 0.4 Å of the sum of their covalent radii but not across four-membered rings, and their means are over the atoms. The mean bond length averages each kind of bond's median. The formation energy is from the elements' crystals and molecules, whose runs had their own cutoff and k-meshes, with no correction. The electrons' responses are plain r²SCAN's. The spectrum is our DFT code's, of independent electrons on a 2×2×2 mesh, with the empty bands raised by HSE06's shift. Tauc's line is fitted where α is 100,000 to 400,000 per cm. The index is at 1550 nm, from that spectrum alone. The index leaves out the defects' absorption, below the Tauc gap or under 0.25 eV in r²SCAN. A nearly gapless cell's index can be a fifth from the others'. In plain r²SCAN the mean gap of the cells is 0.39 eV at Γ, but 0.16 eV on the spectrum's mesh, so a gap at Γ can overstate a cell's band gap.", "check_against_measurements": {"summary": "Against measurements on chalcogenide films and glasses, this method's mean error, and its root-mean-square error in a change, were: density 3% low and 4% (32 cases, and 1 with no value); Young's modulus 14% low and 20% (32 cases); index 7% high and 11% (18 cases); dielectric constant κ 4% high and 24% (8 cases, and 2 with no value); Tauc gap 22% low and 29% (27 cases). Over amorphous materials of all sorts, they were 1% high and 2% for 50 bond lengths, and 1% high and 13% for 53 coordination numbers. Between like materials the Tauc gap did no better than predicting no change. There were too few cases to judge dielectric constant κ. No formation energy or thermal conductivity was compared. The check didn't have our DFT code's relaxation, spectra and levels, so the errors with those are untested.", "properties": {"density": {"bar": "met", "least_change_taken_as_resolved": "10%"}, "Young's modulus": {"bar": "missed, with an error in a change of 20%, against a bar of 13% and 44% for predicting no change", "least_change_taken_as_resolved": "22%"}, "refractive index": {"bar": "missed, with an error in a change of 11%, against a bar of 3.5% and 22% for predicting no change", "least_change_taken_as_resolved": "13%"}, "mean bond length": {"bar": "missed, with an error in a change of 2.7% among films, against a bar of 2% and 22% for predicting no change", "least_change_taken_as_resolved": "4%"}, "mean coordination number": {"bar": "missed, with an error in a change of 13% (15% among films), against a bar of 10% and 69% for predicting no change", "least_change_taken_as_resolved": "17%"}}, "failed": {"Tauc gap, between like materials": "an error in a change of 29%, against a bar of 9% and 24% for predicting no change"}}, "density_g_per_cm3": {"mean": 5.587, "standard_error": 0.022, "cells": 6}, "youngs_modulus_gpa": null, "refractive_index": {"mean": 4.658, "standard_error": 0.066, "cells": 6}, "static_dielectric_constant": {"mean": 34.242, "standard_error": 2.204, "cells": 2}, "tauc_gap_ev": {"mean": 0.577, "standard_error": 0.054, "cells": 6}, "mean_coordination": {"mean": 2.847, "standard_error": 0.011, "cells": 6}, "mean_bond_length_angstrom": {"mean": 2.746, "standard_error": 0.012, "cells": 6}, "formation_energy_ev_per_atom": {"mean": 0.021, "standard_error": 0.003, "cells": 6}, "reuss_lower_bound_on_youngs_modulus_gpa": null, "neighbours": {"Ge": {"Ge": {"number": 0.5, "median_distance_angstrom": 2.567}, "Sb": {"number": 0.172, "median_distance_angstrom": 2.709}, "Se": {"number": 0.339, "median_distance_angstrom": 2.459}, "Te": {"number": 2.472, "median_distance_angstrom": 2.726}}, "Sb": {"Ge": {"number": 0.323, "median_distance_angstrom": 2.709}, "Sb": {"number": 0.229, "median_distance_angstrom": 2.932}, "Se": {"number": 0.188, "median_distance_angstrom": 2.643}, "Te": {"number": 2.479, "median_distance_angstrom": 2.89}}, "Se": {"Ge": {"number": 1.694, "median_distance_angstrom": 2.459}, "Sb": {"number": 0.5, "median_distance_angstrom": 2.643}}, "Te": {"Ge": {"number": 1.545, "median_distance_angstrom": 2.726}, "Sb": {"number": 0.826, "median_distance_angstrom": 2.89}, "Te": {"number": 0.035, "median_distance_angstrom": 2.889}}}, "spectrum": {"note": "Near and below the gap it includes the defect states that so fast a quench leaves. There one cell's transition can dominate, and so coarse a mesh can exaggerate it. Points that those lowest transitions dominate are left out.", "photon_energy_ev": [0.1, 1.1, 1.6, 2.1, 2.6, 3.1, 3.6], "epsilon_2": [0.0, 8.48, 13.443, 17.53, 18.749, 17.691, 15.737]}, "each_cells_hse06_gap_between_levels_at_gamma_ev": [0.426, 0.753, 0.797, 0.366, 0.686, 0.37], "hse06_shift_of_the_spectrum_ev": 0.252, "each_cells_refractive_index": [4.743, 4.43, 4.678, 4.639, 4.91, 4.57], "notes_on_the_results": {"why_null": "Values of youngs_modulus_gpa and reuss_lower_bound_on_youngs_modulus_gpa that aren't known to be sound are left out.", "remarks": ["5 of the 6 melts showed Bragg peaks at first, and ended amorphous only when cooled again, faster.", "Cell 1 gave no response to a field. As VASP had left it, its gap in r²SCAN is under 0.25 eV, which is too narrow for a finite field.", "Cell 4 gave no response to a field. As VASP had left it, its gap in r²SCAN is under 0.25 eV, which is too narrow for a finite field.", "HSE06's highest filled and lowest empty levels at Γ may be a defect's.", "HSE06's shift is how much further apart it puts the six levels on each side of the gap, on average, than r²SCAN does.", "Tauc's line is fitted to the cells' mean r²SCAN spectrum of independent electrons, raised by HSE06's shift, where α is 100,000 to 400,000 cm⁻¹.", "The cells that have a spectrum have a mean density of 5.587 g/cm³.", "These cells' mean spectrum absorbs at the index's wavelength (α is about 50,000 cm⁻¹), so that figure is the real part."]}, "run_times": ["melt and quench on a learned NEP in LAMMPS, and an anneal on PET-MAD-S 1.6, 6 runs (100 atoms): 755 to 1,022 s each on 4 vCPUs (Intel Xeon).", "r²SCAN+rVV10 relaxation in our DFT code, 6 runs (100 atoms): 99 to 248 s each on 8 vCPUs (AMD EPYC).", "r²SCAN optical spectrum and HSE06 levels in our DFT code, 6 runs (100 atoms): 114 to 246 s each on 16 vCPUs (AMD EPYC)."]}